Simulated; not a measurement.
{"formula": "V3W3Al2", "space_group": "Pmm2", "property": "electric field gradients and quadrupole couplings", "method": {"name": "r²SCAN", "program": "dft", "known_error": "In our tests on 74 crystals, none a known magnet or with a U, 83 quadrupole couplings lay typically 10% from the measured ones, but small ones can be far off, and in four salts with nearly degenerate d orbitals Fe's Mössbauer splittings were mostly 1.6 to 3 times too large."}, "notes": ["The gradients are for atoms at rest. Vzz is the tensor's principal value of largest size. A coupling is the size of eQVzz/h, for the isotope's tabulated quadrupole moment Q (Stone, IAEA, INDC(NDS)-0833, 2021). A site's number counts its element's sites in the structure's order.", "Spin–orbit coupling is left out, which can move the gradients at and beside W. In our tests it moved some heavy elements' by next to nothing, and Bi's in Bi₂Se₃ by over half.", "We haven't compared a gradient at W1 and W2 with measurement, so the known error doesn't cover it.", "The gradients are those of the magnetic state, whose order, uneven filling of the orbitals or slight distortion can give a site a gradient or an asymmetry that the structure's symmetry forbids. Where it makes a site's atoms differ, the largest is given. An NQR line leaves out the hyperfine field of that order, which would split it."], "caution": "The crystal's structure or ground state is in some doubt; see the notes after the results.", "structure": {"cell": {"a": 4.802, "b": 4.995, "c": 4.852}, "sites": [["V", "1a", 0, 0, 0], ["V", "2f", 0.2569, 0.5, 0.2538], ["W", "1a", 0, 0, 0.503], ["W", "2h", 0.5, 0.2504, 0.7468], ["Al", "1b", 0, 0.5, 0.7555], ["Al", "1c", 0.5, 0, 0.2437]], "relaxed_in": "r²SCAN", "starting_structure": "a calculated one from the Open Quantum Materials Database"}, "values": {"sites": {"V1": {"Vzz_1e21_V_per_m2": -1.62, "asymmetry": 0.33, "isotope": "51V", "quadrupole_coupling_size_MHz": 2.03, "highest_NQR_line_MHz": 0.431}, "V2": {"Vzz_1e21_V_per_m2": 3.56, "asymmetry": 0.32, "isotope": "51V", "quadrupole_coupling_size_MHz": 4.47, "highest_NQR_line_MHz": 0.948}, "W1": {"Vzz_1e21_V_per_m2": 30.9, "asymmetry": 0.4}, "W2": {"Vzz_1e21_V_per_m2": 6.34, "asymmetry": 0.33}, "Al1": {"Vzz_1e21_V_per_m2": -0.9, "asymmetry": 0.06, "Vzz_axis": "along a", "isotope": "27Al", "quadrupole_coupling_size_MHz": 3.2, "highest_NQR_line_MHz": 0.959}, "Al2": {"Vzz_1e21_V_per_m2": 0.83, "asymmetry": 0.23, "Vzz_axis": "along b", "isotope": "27Al", "quadrupole_coupling_size_MHz": 2.96, "highest_NQR_line_MHz": 0.878}}}, "ground_state": {"method": "r²SCAN", "program": "dft", "energy_above_hull_meV_per_atom": 70, "magnetic_order": "ferromagnetic", "kind_of_order_is_decided_in_this_method": false}, "notes_on_the_results": {"notes": ["By Löwdin's projections, Al1's p orbital along the axis of Vzz holds 0.90 electrons, and the two across it 0.89 each on average; Al2's p orbital along the axis of Vzz holds 0.88 electrons, and the two across it 0.90 each on average. These counts move charge from anions to cations, so they compare only between sites with like neighbours, and to about 0.03 electron. In our tests an imbalance of under 0.2 electron followed the gradient poorly.", "At V1, V2, W1 and W2, a coarser mesh of k-points may change the gradient by up to a quarter, or by 0.04 × 10²¹ V/m² where it is small.", "The remaining notes are on the crystal's structure and ground state.", "Another structure of this formula, one from OQMD in space group R32, lies 23 meV per atom below the crystal.", "The magnetic order is undecided, since the lowest states are too close to rank with confidence. DFT often gives a metal weak moments that the real one lacks, so this one's may not be real."]}, "run_times": {"this_property": ["r²SCAN single point with electric field gradients, 2 runs (8 atoms, spin-polarised): 58 s (1,620 k-points) and 6.1 min (3,432 k-points) on 16 vCPUs.", "r²SCAN single point (8 atoms, 700 k-points, spin-polarised): 40 s on 16 vCPUs (AMD EPYC).", "Together these used 2.1 vCPU-hours."]}}